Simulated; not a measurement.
{"formula": "La3Ir4Ge4", "space_group": "Immm", "property": "optical response and colour of a metal", "method": {"name": "r²SCAN", "program": "dft", "known_error": "In our tests on 21 metals, its reflectance near 633 nm missed the measured one by 4 percentage points in the median, but by 19 to 28 in copper, TiN and AuAl₂, and in an earlier test by 38 in VN."}, "notes": ["The spectrum is that of independent particles, without local fields or spin–orbit coupling. The free electrons' damping isn't calculated, but taken as 0.1 eV. The transitions between bands are smeared by 0.1 eV, and their lifetimes, which would smooth peaks and dips, are left out.", "A reflectance is a flat surface's at normal incidence, and the colour is that of its mirror reflection in daylight. They and ε are means over polarisations. The film is free-standing and has that mean ε, and the sunlight is AM1.5G. The sphere is far smaller than the wavelength, and a value for a range is a mean over photon energy.", "r²SCAN misplaces the f levels of La, so the transitions from or to them are unreliable.", "The lowest plasmon is taken as the first energy at which ε₁ rises through zero with an ε₂ under 2, or under 5 if that zero is sharp. The strongest peak of energy loss can lie far higher. Over 8 eV ε₁ often grazes zero, so the plasmon can be many eV wide, and another zero could have counted. Its energy hasn't been tested against measurement."], "values": {"unscreened_plasma_energy_of_free_electrons_eV": 2.85, "least_unscreened_plasma_energy_over_polarisations_eV": 2.09, "polarisation_of_plasmon_and_onset": "along a", "lowest_plasmon_eV": 14.56, "interband_onset_eV": null, "reflectance_percent": {"450 nm": 45, "550 nm": 45, "633 nm": 48, "650 nm": 48}, "permittivity_at_633_nm": {"ε1": 3.9, "ε2": 17}, "interband_ε2": {"0.5 eV": 51, "0.75 eV": 32, "1 eV": 33, "1.25 eV": 29, "1.5 eV": 19, "2 eV": 17, "3 eV": 14, "5 eV": 9.5}, "colour_CIELAB": {"L*": 73, "a*": 2, "b*": 1, "C*": 2}, "sunlight_absorbed_by_an_opaque_piece_percent": 48, "daylight_through_a_10_nm_film_percent": 29, "width_of_hyperbolic_range_eV": 0.0, "absorption_of_a_small_sphere_in_water_um2_per_um3": {"400 to 700 nm": 15, "700 to 1350 nm": 5.6}, "mean_interband_ε2_from_800_to_2500_nm": 31}, "structure": {"cell": {"a": 4.202, "b": 4.241, "c": 25.372}, "sites": [["La", "2a", 0, 0, 0], ["La", "4j", 0.5, 0, 0.3554], ["Ir", "4i", 0, 0, 0.2496], ["Ir", "4j", 0.5, 0, 0.1001], ["Ge", "4i", 0, 0, 0.4505], ["Ge", "4j", 0.5, 0, 0.1979]], "relaxed_in": "r²SCAN", "starting_structure": "a calculated one, made by putting other elements into a structure from the Materials Project or the Crystallography Open Database and relaxing it with the learned potential PET-OMat"}, "ground_state": {"method": "r²SCAN", "program": "dft", "energy_above_hull_meV_per_atom": 0, "magnetic_order": "none"}, "notes_on_the_results": {"notes": ["The free electrons' plasma energy is 2.85 eV (3.4 along a, 2.9 along b and 2.1 along c). The plasmon is given for light polarised along a, where the crystal conducts best. That polarisation's ε₁ first rises through zero at 0.76 eV, but with an ε₂ of 18 that is too damped to count as a plasmon. The lowest zero that is sharp, or has little loss, is the plasmon at 14.56 eV.", "For light polarised along a, the ε₂ of the transitions between bands is already over 1 at 0.3 eV, the lowest energy that is looked at, so no onset is given. A clear window, in which it stays under 1 just above the plasmon, is looked for only where the plasmon lies under 5 eV.", "At 633 nm, by axis, ε is 7.4 + 17i along a, 2.7 + 22i along b and 1.6 + 12i along c. Depending on the polarisation, it reflects 47% along a, 53% along b and 43% along c, a contrast of 10 points.", "The absorption of a small sphere of it in water has no strong, clear peak between 0.5 and 5 eV, but rises to 45 μm² per μm³ by 5 eV. The sphere's plasmon needs ε₁ near −3.5 and a small ε₂.", "From 5.19 eV to 6.27 eV, ε₁ is negative for one polarisation and positive for another, and that is the widest of several such stretches. But to count as hyperbolic it has to be larger in size than ε₂ in both, and no such range is 0.05 eV wide. Within that stretch it comes nearest at 5.73 eV, where ε is 0.95 + 8.9i along a, −0.92 + 8.5i along b and −0.19 + 7.2i along c."]}, "run_times": {"this_property": ["r²SCAN single point with independent-particle optics (11 atoms, 256 k-points, 128-point k-mesh for the optics, 202 bands, k·p interpolation between the k-points): 3.2 min on 4 vCPUs (AMD EPYC)."]}}